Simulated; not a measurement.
{"formula": "Y2AlF9", "space_group": "P-3m1", "property": "surface energy and band edges", "of": {"face": "(1 0 -1 0)", "termination": "half a plane of F, with Y at 0.83 Å beneath it as cut"}, "method": {"name": "r²SCAN on a slab", "program": "dft"}, "notes": ["The cut leaves half of one plane on each side, and a face that ends in a whole plane can have very different values.", "The cut breaks 9.7 Y–F (2.15 to 2.19 Å) bonds per nm², for the two new faces together.", "The slab is bare and stoichiometric. A learned potential (PET-OMat) chose its cut and starting positions, from which r²SCAN relaxed it.", "The remaining notes are on the crystal's structure and ground state.", "The gap of a halide in r²SCAN is typically 25 to 35% too narrow, by our tests."], "caution": "Some of these results are doubtful; see the notes after them.", "values": {"surface_energy_J_per_m2": null, "ionisation_energy_eV": null, "electron_affinity_eV": null}, "structure": {"cell": {"a": 5.77, "c": 7.152}, "sites": [["Y", "2d", "1/3", "2/3", 0.309], ["Al", "1a", 0, 0, 0], ["F", "3f", 0.5, 0, 0.5], ["F", "6i", 0.1487, 0.8513, 0.1445]], "relaxed_in": "r²SCAN", "starting_structure": "a calculated one, made by putting other elements into a structure from the Materials Project or the Crystallography Open Database and relaxing it with the learned potential PET-OMat", "slab": {"atoms": 36, "thickness_A": 15.0, "surface_cell": {"a": 5.77, "b": 7.15, "gamma": 90.0}}}, "ground_state": {"method": "r²SCAN", "program": "dft", "energy_above_hull_meV_per_atom": 73, "magnetic_order": "none"}, "notes_on_the_results": {"notes": ["More than 3.5 Å below the face, neighbouring atoms move 0.5 Å against each other as the slab relaxes, so it may no longer be a piece of this crystal. So its figures are unreliable, and none is given as a value.", "The remaining notes are on the crystal's structure and ground state.", "The crystal's relaxation began in space group P321 with 12 atoms in the primitive cell, and ended within 0.03 Å of the higher symmetry of space group P-3m1."], "on_the_method": {"known_error": "None applies, since it gives no value."}}, "run_times": {"this_property": ["The learned potential PET-OMat, first guess at the structure, which DFT may not use (12 atoms): 10 s on 4 vCPUs (Intel Xeon).", "The learned potential PET-OMat, screening and relaxations of candidate slabs, 3 runs (at most 128 atoms): from 98 s (1 face) to 19 min (12 faces) on 16 vCPUs (AMD EPYC), summing to 23 min.", "r²SCAN relaxation in a fixed cell, 6 runs (cell with vacuum): from 33 s (48 atoms, 6 k-points, 7 steps) to 1.7 min (72 atoms, 4 k-points, 16 steps) on 16 vCPUs (AMD EPYC), summing to 6.7 min.", "r²SCAN single point, 9 runs (cell with vacuum): from 15 s (36 atoms, 12 k-points) to 41 s (72 atoms, 12 k-points) on 16 vCPUs (AMD EPYC), summing to 4.1 min.", "r²SCAN single point, 3 runs: from 14 s (12 atoms, 60 k-points) to 27 s (24 atoms, 48 k-points) on 4 vCPUs (AMD EPYC), summing to 63 s.", "r²SCAN single point with band energies, 2 runs (12 k-points, cell with vacuum): 56 s (60 atoms, bands at 29 k-points) and 1.8 min (72 atoms, bands at 22 k-points) on 16 vCPUs (AMD EPYC).", "r²SCAN single point with band energies (12 atoms, 36 k-points, bands at 1 k-point): 7 s on 4 vCPUs (AMD EPYC).", "HSE06 single point with band energies (12 atoms, 36 k-points, bands at 1 k-point): 8 s on 16 vCPUs (AMD EPYC).", "HSE06 single point (48 atoms, 6 k-points, cell with vacuum): 84 s on 16 vCPUs (AMD EPYC).", "Together these used 10 vCPU-hours.", "These runs were for 4 cuts of its faces together."]}}